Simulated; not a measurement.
{"formula": "Al11O15N", "space_group": "P1", "property": "band gap's change with temperature", "method": {"name": "the non-adiabatic theory of Allen, Heine and Cardona, with r²SCAN's electrons and harmonic phonons from displaced atoms in a supercell, and a learned potential's thermal expansion", "program": "VASP 6.6.1, with our DFT code for the Born charges, the electronic permittivity and the expansion's effect on the gap; UPET 0.3.1 for the learned potentials; phonopy 4.13.0 to test the phonons; and our own scripts for the force constants, the longest polar waves, Fröhlich's estimate and the expansion", "known_error": "In our tests on tetrahedral group IV, III–V and II–VI semiconductors, 12 slopes near 300 K were typically 12% off measurement, mostly too gentle, and 15 zero-point shifts 40% off (most against the values in Miglio et al., arXiv:2011.12765), mostly too large in size, but other crystals may err far more: in LiH the method missed nearly all of the gap's measured fall from 0 to 300 K."}, "notes": ["Each shift, and each change of the cell, is from the static crystal, whose atoms are at rest. A band edge's shift is positive upward in energy. The edges' wave vectors are the ground state's, and a real or warm crystal may order its valleys otherwise. Excitons, spin–orbit coupling and the phonons' anharmonicity are left out.", "The thermal expansion is by the quasi-harmonic approximation to first order, in the learned potential PET-OMAD, on a structure that the potential relaxed and DFT didn't. Its strains are put on the cell that is given, and DFT gives their effect on the gap.", "Such potentials' expansions are typically 10 to 20% off measurement, and sometimes far more, and they often err on which axis expands more.", "The phonons were calculated in one supercell, of 108 atoms and with one wave vector for its electrons, and interpolated to a mesh of 14×14×10, with a correction for longer polar waves.", "A broadening of the levels by 20 meV leaves the polar phonons' part of the slope unsure by about 20%, and usually too steep.", "The interpolation has the atoms' dipoles but not their quadrupoles, which overstates the piezoelectric coupling to sound, and can steepen the gap's fall by a few hundredths of a meV/K.", "Fröhlich's binding, αħω, is what the field of the polar phonons alone would give a carrier at its band edge, and is only for comparison. Its mass is the square of the mean of √m over directions and over the edge's bands, a polar phonon's energy from the edge.", "The gap at 300 K is the ground state's gap plus the shift, so it has that gap's error.", "The remaining notes are on the crystal's structure and ground state.", "The gap in r²SCAN is typically 20 to 30% too narrow, by our tests."], "caution": "Some of these results are doubtful; see the notes after them.", "structure": {"cell": {"a": 5.58, "b": 5.642, "c": 7.872, "alpha": 89.85, "beta": 88.84, "gamma": 89.77}, "sites": [["Al", "1a", 0, 0, 0], ["Al", "1a", 0.0009, 0.4875, 0.0002], ["Al", "1a", 0.0145, 0.2455, 0.6168], ["Al", "1a", 0.0311, 0.7396, 0.3555], ["Al", "1a", 0.2668, 0.2421, 0.2382], ["Al", "1a", 0.2721, 0.7498, 0.7372], ["Al", "1a", 0.5007, 0.745, 0.1191], ["Al", "1a", 0.5196, 0.236, 0.8568], ["Al", "1a", 0.5343, 0.002, 0.4844], ["Al", "1a", 0.5328, 0.4884, 0.4743], ["Al", "1a", 0.7596, 0.7499, 0.738], ["O", "1a", 0.0163, 0.9745, 0.7453], ["O", "1a", 0.0171, 0.5157, 0.7461], ["O", "1a", 0.035, 0.4869, 0.2278], ["O", "1a", 0.0365, 0.9951, 0.2283], ["O", "1a", 0.242, 0.7405, 0.978], ["O", "1a", 0.2484, 0.2436, 0.9927], ["O", "1a", 0.2812, 0.2465, 0.4818], ["O", "1a", 0.283, 0.7342, 0.4968], ["O", "1a", 0.497, 0.4889, 0.245], ["O", "1a", 0.4975, 0.9958, 0.2508], ["O", "1a", 0.5161, 0.5079, 0.7297], ["O", "1a", 0.7531, 0.2488, 0.4987], ["O", "1a", 0.7619, 0.7383, 0.4896], ["O", "1a", 0.7754, 0.7425, 0.9853], ["O", "1a", 0.7877, 0.2458, 0.972], ["N", "1a", 0.5149, 0.9737, 0.727]], "relaxed_in": "r²SCAN", "starting_structure": "a calculated one from the Materials Project"}, "values": {"slope_at_300_K_meV_per_K": -0.83, "zero_point_shift_meV": -940, "shift_at_300_K_meV": -1046, "change_from_0_to_300_K_meV": -106, "band_gap_at_300_K_in_r²SCAN_eV": 4.0, "by_vibrations_at_a_fixed_lattice": {"slope_at_300_K_meV_per_K": -0.64, "zero_point_shift_meV": -844, "shift_at_300_K_meV": -927}, "by_thermal_expansion": {"slope_at_300_K_meV_per_K": -0.18, "zero_point_shift_meV": -96, "shift_at_300_K_meV": -120}, "valence_edge_at_a_fixed_lattice": {"slope_at_300_K_meV_per_K": 0.38, "zero_point_shift_meV": 589, "shift_at_300_K_meV": 638}, "conduction_edge_at_a_fixed_lattice": {"slope_at_300_K_meV_per_K": -0.26, "zero_point_shift_meV": -255, "shift_at_300_K_meV": -289}, "frohlich_coupling": {"hole": 5.3, "electron": 1.5}, "frohlich_binding_meV": {"hole": 540, "electron": 158}, "frohlich_mass_m_e": {"hole": 4.7, "electron": 0.4}, "mean_electronic_permittivity": 3.1, "mean_static_permittivity": 8.7, "mean_polar_phonon_meV": 102, "mean_phonon_meV": 62, "rms_displacement_along_one_axis_pm": {"N": {"0 K": 4.6, "300 K": 5.6}, "O": {"0 K": 4.8, "300 K": 6.1}, "Al": {"0 K": 4.1, "300 K": 5.6}}, "volume_change_in_a_learned_potential_percent": {"0 K": 1.01, "300 K": 1.25}, "axes_change_at_300_K_in_a_learned_potential_percent": {"a": 0.59, "b": 0.41, "c": 0.25}}, "ground_state": {"method": "r²SCAN", "program": "our DFT code", "energy_above_hull_meV_per_atom": 53, "band_gap_eV": 5.05, "magnetic_order": "none"}, "notes_on_the_results": {"notes": ["A second learned potential, PET-MAD, gives its own expansion, likewise of a structure that it relaxed, which moves the gap by −88 meV at 0 K and −109 meV at 300 K, with a slope of −0.154 meV/K.", "Halving that mesh moves the shifts at 0 and 300 K by 16 and 16 meV, and the slope by 0.01 meV/K.", "Another valley lies close to the valence edge, and may shift differently.", "In VASP's runs for the vibrations, the gap between the wave vectors of the ground state's edges is 5.05 eV before any shift."]}, "run_times": {"this_property": ["Our DFT code, r²SCAN single point (27 atoms, 36 k-points): 31 s on 4 vCPUs (Intel Xeon Platinum 8375C).", "Our DFT code, r²SCAN single point, 7 runs (27 atoms, 150 k-points): 17 to 20 s each on 16 vCPUs (AMD EPYC), summing to 2.2 min.", "Our DFT code, r²SCAN DFPT permittivity and Born charges with their ground state (27 atoms, 36 k-points, further k-points of its own for the field's response): 20 s on 16 vCPUs (AMD EPYC).", "The learned potential PET-OMAD, relaxation, and quasi-harmonic phonons in supercells (27-atom unit cell): 8.1 min on 16 vCPUs (AMD EPYC).", "Our DFT code, r²SCAN single point with band energies, 7 runs (27 atoms, 36 k-points, bands at 82 k-points): 14 to 19 s each on 16 vCPUs (AMD EPYC), summing to 1.8 min.", "The learned potential PET-MAD, relaxation, and quasi-harmonic phonons in supercells (27-atom unit cell): 7.6 min on 16 vCPUs (AMD EPYC).", "Our DFT code, r²SCAN single point with band energies, 3 runs (27 atoms, 36 k-points): from 10 s (bands at 29 k-points) to 14 s (bands at 51 k-points) on 16 vCPUs (AMD EPYC), summing to 35 s."]}}